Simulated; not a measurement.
{"formula": "BF3", "space_group": "P2_1/c", "property": "band gap", "method": {"name": "HSE06, without phonons or spin–orbit coupling, but for the values that name the coupling", "program": "dft", "known_error": "In our tests on crystals of molecules or rare-gas atoms, HSE06's gap was 2 to 4.6 eV narrower than our G₀W₀'s and 3.8 narrower than one measured band gap, though 0.3 above one edge of absorption."}, "notes": ["HSE06's band edges were sought on its k-mesh, at points where the ground state's bands lie at or near their edges, and where its own levels pointed to a narrower gap. So a place that symmetry doesn't fix is usually taken from those bands, and is only rough.", "Coordinates of k are in the reciprocal axes of the conventional cell."], "caution": "The crystal's structure or ground state is in some doubt; see the notes after the results.", "values": {"band_gap_eV": 10.93, "gap_type": "indirect", "valence_top_at": "near k = (0.45, 0, −0.43)", "conduction_bottom_at": "Γ", "least_direct_gap_eV": 11.1, "least_direct_gap_at": "Γ", "band_gap_with_spin_orbit_eV": 10.93}, "structure": {"cell": {"a": 4.441, "b": 13.515, "c": 6.96, "beta": 106.91}, "sites": [["B", "4e", -0.0015, 0.1155, 0.2371], ["B", "4e", 0.3516, 0.6356, 0.7837], ["F", "4e", 0.0575, 0.1178, 0.0621], ["F", "4e", 0.2657, 0.578, 0.2483], ["F", "4e", 0.2074, 0.1516, 0.3971], ["F", "4e", 0.2288, 0.7165, 0.8364], ["F", "4e", 0.2577, 0.549, 0.8315], ["F", "4e", 0.4382, 0.1419, 0.8137]], "relaxed_in": "r²SCAN+rVV10", "starting_structure": "a measured one from the Crystallography Open Database"}, "ground_state": {"method": "r²SCAN+rVV10", "program": "dft", "energy_above_hull_meV_per_atom": 0, "band_gap_eV": 9.35, "magnetic_order": "none"}, "notes_on_the_results": {"notes": ["Spin–orbit coupling doesn't change the gap in r²SCAN on this structure, and so is taken not to change HSE06's.", "The remaining notes are on the crystal's structure and ground state.", "The crystal's relaxation moved far from the starting structure.", "Its volume ends 16% smaller and its cell's a ends 7% shorter than in the measured structure from which it began. The calculation leaves out thermal and zero-point expansion."]}, "run_times": {"this_property": ["HSE06 single point with band energies (32 atoms, 12 k-points, bands at 5 k-points): 21 s on 16 vCPUs (Intel Xeon 6975P-C).", "r²SCAN single point (32 atoms, 24 k-points): 15 s on 4 vCPUs (AMD EPYC).", "r²SCAN single point (32 atoms, 96 k-points): 11 s on 16 vCPUs (AMD EPYC).", "r²SCAN single point with band energies, 3 runs (32 atoms, 24 k-points): from 7 s (bands at 10 k-points) to 14 s (bands at 78 k-points) on 16 vCPUs (AMD EPYC), summing to 29 s.", "r²SCAN+SOC single point with band energies (32 atoms, 24 k-points, with a search for the band edges over many further k-points): 18 s on 16 vCPUs (AMD EPYC).", "Together these used 22 vCPU-minutes.", "Of these, the runs added for a study of the band edges with spin–orbit coupling (methods run: r²SCAN, r²SCAN+SOC) used 16 vCPU-minutes.", "A calculation may also rest on runs that weren't added for it."]}}